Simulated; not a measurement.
{"formula": "BaAuP", "space_group": "P6_3/mmc", "property": "Seebeck coefficient against doping and temperature", "of": {"carriers": "holes"}, "method": {"name": "Boltzmann equation at a constant relaxation time, on r²SCAN's bands with spin–orbit coupling and without rVV10", "program": "The DFT code and BoltzTraP2 26.3.1", "known_error": "In our tests on six undoped semimetals at 300 K, it had the wrong sign in four, and missed the measured coefficients by 9 to 177 μV/K. In later tests with the DFT code on ScAs and WSi₂, whose bands overlap by over 1 eV, it had the right signs, and missed their small coefficients by up to 7 μV/K. Our only test on a doped crystal whose bands overlap by over 0.1 eV in r²SCAN was Cu₃SbSe₄, which is really a semiconductor, and there it missed measured coefficients by up to 340 μV/K. Our checks add no k-points between the lines that a note describes, so a value can occasionally be off by several times what they show, above all where many bands cross near an edge, as in a supercell."}, "notes": ["Each mass is that of one parabolic band with as many holes and the same conductivity or Seebeck coefficient. Those are of the holes alone, and count the undoped crystal's own among them.", "While one sign of carrier conducts, the coefficient depends on how the relaxation time changes with energy, and not on its length. The second set of values has scattering in proportion to the density of states, which in doped crystals missed measurements by more, nearly always falling short, and sometimes had the wrong sign. Among undoped semimetals it had the measured sign in CoSi, NbP, NbAs, TaAs and ScAs, but on r²SCAN's bands not in Fe₂VAl.", "Doping only moves the Fermi level in the static crystal's bands, which is crude at 10²¹ per cm³. Phonon drag and polarons are left out, and whether the crystal can be so doped or so heated isn't calculated."], "caution": "Some of these results are doubtful; see the notes after them.", "structure": {"cell": {"a": 4.408, "c": 9.038}, "sites": [["Ba", "2a", 0, 0, 0], ["Au", "2c", "1/3", "2/3", 0.25], ["P", "2d", "1/3", "2/3", 0.75]], "relaxed_in": "r²SCAN+rVV10", "starting_structure": "a calculated one from the Materials Project"}, "values": {"net_doping_per_cm3": [1e+18, 1e+19, 1e+20, 1e+21], "seebeck_coefficient_microvolt_per_K": {"300 K": [-28, -27, -13, 24], "600 K": [-35, -33, -14, 49], "900 K": [-32, -30, -10, 68]}, "seebeck_coefficient_with_scattering_by_density_of_states_microvolt_per_K": {"300 K": [-2, -1, 13, -1], "600 K": [12, 13, 25, 8], "900 K": [21, 22, 28, 20]}, "seebeck_coefficient_by_axis_microvolt_per_K": {"a": {"300 K": [-24, -22, -7, 25], "600 K": [-26, -24, -3, 50], "900 K": [-20, -18, 2, 70]}, "c": {"300 K": [-54, -54, -58, 4], "600 K": [-94, -95, -99, -5], "900 K": [-123, -123, -126, -39]}}, "conductivity_over_relaxation_time_1e18_per_ohm_m_s": {"300 K": [22, 21, 19, 59], "600 K": [25, 25, 23, 59], "900 K": [29, 29, 29, 59]}, "conductivity_over_relaxation_time_by_axis_1e18_per_ohm_m_s": {"a": {"300 K": [28, 27, 26, 87], "600 K": [32, 32, 31, 87], "900 K": [39, 39, 39, 86]}, "c": {"300 K": [9.2, 9.0, 7.0, 3.4], "600 K": [9.5, 9.3, 7.6, 3.2], "900 K": [10, 10, 8.5, 3.2]}}, "undoped_seebeck_coefficient_microvolt_per_K": {"300 K": -28, "600 K": -35, "900 K": -32}, "undoped_seebeck_coefficient_with_scattering_by_density_of_states_microvolt_per_K": {"300 K": -3, "600 K": 12, "900 K": 21}, "undoped_seebeck_coefficient_by_axis_microvolt_per_K": {"a": {"300 K": -24, "600 K": -26, "900 K": -20}, "c": {"300 K": -54, "600 K": -94, "900 K": -123}}, "undoped_conductivity_over_relaxation_time_1e18_per_ohm_m_s": {"300 K": 22, "600 K": 25, "900 K": 29}, "undoped_conductivity_over_relaxation_time_by_axis_1e18_per_ohm_m_s": {"a": {"300 K": 28, "600 K": 32, "900 K": 39}, "c": {"300 K": 9.2, "600 K": 9.5, "900 K": 10}}, "undoped_carriers_of_each_sign_per_cm3": {"300 K": 1.4e+20, "600 K": 1.7e+20, "900 K": 2.2e+20}, "fermi_level_below_the_valence_band_top_eV": {"300 K": [0.2, 0.2, 0.23, 0.56], "600 K": [0.2, 0.21, 0.24, 0.55], "900 K": [0.22, 0.22, 0.25, 0.54]}, "conductivity_mass_in_electron_masses": {"300 K": [0.37, 0.37, 0.4, 0.47], "600 K": [0.38, 0.38, 0.4, 0.48], "900 K": [0.4, 0.4, 0.41, 0.49]}, "seebeck_mass_in_electron_masses": {"300 K": [0.34, 0.35, 0.43, 0.81], "600 K": [0.42, 0.43, 0.48, 0.84], "900 K": [0.51, 0.51, 0.55, 0.83]}, "highest_power_factor_over_relaxation_time_1e10_W_per_m_K2_s": {"300 K": 3.5, "600 K": 14, "900 K": 28}, "doping_at_that_power_factor_per_cm3": {"300 K": 1e+21, "600 K": 1e+21, "900 K": 1e+21}, "seebeck_coefficient_at_that_power_factor_microvolt_per_K": {"300 K": 24, "600 K": 49, "900 K": 68}, "overlap_of_these_bands_eV": 0.3}, "ground_state": {"method": "r²SCAN+rVV10", "program": "dft", "energy_above_hull_meV_per_atom": 0, "magnetic_order": "none"}, "notes_on_the_results": {"notes": ["The undoped crystal's own electrons and holes change the coefficient by 10 μV/K or more up to 10²⁰ per cm³ at 300 K, up to 10²⁰ at 600 K and up to 10²⁰ at 900 K, and the second set's often at heavier doping and lower temperature too. Those values, of which some even have their sign reversed, hang on the overlap, and on giving electrons and holes the same relaxation time. r²SCAN can close a real gap.", "The bands have an overlap of 0.30 eV, against an overlap of 0.32 eV without spin–orbit coupling. A narrow gap or an overlap can change much with the method, and these results with it.", "Within 0.3 eV of their top, the valence bands have maxima at a point near k = (0.02, 0.01, 0) (one valley). Here k is in the reciprocal axes of the conventional cell. Valleys with a barrier of under 15 meV between them count as one. Where two bands cross, the interpolation can make the crossing look like a valley.", "The sums count the calculated bands' states within 1.2 eV of the band edges, with BoltzTraP2's limit on the Fermi function's argument (fd._FD_XMAX) set to 60. For the second set, our script finds the mean squared velocity at each energy in bins of 0.005 meV, on up to eight randomly shifted k-meshes.", "BoltzTraP2 interpolated the bands from 655 k-points that symmetry leaves distinct, and misses further points near the edges by about 4 meV. The crystal's lattice planes lie up to 9.0 Å apart, so each k-point near a band edge was put on a line of 16 across the zone, at right angles to those planes. As a check, the sums were repeated with lines of half as many, and with a Fourier series that is smoother from one line to the next, and on a coarser mesh of the interpolated bands, each time with other random shifts. That changes the given tables of Seebeck coefficients and conductivities by 2% or less, with a coefficient's size taken as at least 86 μV/K and at most 500.", "If the real crystal has a gap, even HSE06 may leave it too narrow or closed, since the structure was relaxed without one, which can move the bonds that set it.", "The undoped values hang on the overlap, and the coefficient above all on the assumption that electrons and holes have the same relaxation time. At 600 and 900 K the two sets disagree even in its sign, so the bands alone don't settle it.", "The values without an axis are for grains of all orientations side by side. It can conduct under 5% as well along c as it does at best, so the coefficient there is of little use, and a few carriers of the other sign can set it.", "The highest power factor is sought among the dopings of 10¹⁷ to 10²¹ per cm³ that give the coefficient the carriers' own sign, and leave the Fermi level within 0.5 eV of the overlap. At 300, 600 and 900 K it is still rising at one of those limits. At 300, 600 and 900 K its coefficient is under 100 μV/K in size, so the carriers' own conduction of heat would leave a poor thermoelectric."]}, "run_times": {"this_property": ["r²SCAN single point, 2 runs (6 atoms): 5 s (75 k-points) and 11 s (726 k-points) on 4 vCPUs (AMD EPYC).", "r²SCAN single point with band energies, 3 runs (6 atoms, 405 k-points): from 8 s (bands at 25 k-points) to 13 s (bands at 147 k-points) on 4 vCPUs (AMD EPYC), summing to 30 s.", "r²SCAN single point with band energies (6 atoms, 405 k-points, bands at 414 k-points): 8 s on 16 vCPUs (AMD EPYC).", "r²SCAN+SOC single point with band energies, 4 runs (6 atoms, 500 k-points): from 12 s (bands at 36 k-points) to 20 s (bands at 113 k-points) on 16 vCPUs (AMD EPYC), summing to 64 s.", "r²SCAN+SOC single point with band energies, 2 runs (6 atoms, 500 k-points): 53 s (bands at 157 k-points) and 57 s (bands at 158 k-points) on 4 vCPUs (Intel Xeon).", "BoltzTraP2, band interpolation and Boltzmann transport, 4 runs (6 atoms, 7 bands): from 23 s to 83 s (both of those: 655 irreducible k-points) on 4 vCPUs (AMD EPYC), summing to 3.3 min.", "BoltzTraP2, band interpolation and search for valleys (6 atoms, 7 bands, 346 irreducible k-points): 15 s on 4 vCPUs (Intel Xeon).", "Together these used 44 vCPU-minutes."]}}